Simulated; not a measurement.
{"formula": "MnPt15Zn4", "space_group": "P4/mmm", "property": "plasma frequency and Fermi velocity", "method": {"name": "r²SCAN", "program": "The DFT code and BoltzTraP2 26.3.1", "known_error": "In our tests on 28 metals, its plasma frequencies missed the measured ones by 13% in the median and were mostly too high, most of all in the magnets Fe and FeSn, at 1.7 and 2.6 times the measured."}, "notes": ["BoltzTraP2 interpolated the bands from 3250 irreducible k-points. The sums over the Fermi surface are at 300 K, without spin–orbit coupling. The plasma frequency is Drude's, unscreened. All electrons are taken to have one mean free path λ, which isn't calculated. Correlations that make electrons heavier are left out.", "These are the figures of the magnetic order that is given, and can change much with that order.", "The remaining notes are on the crystal's structure and ground state.", "r²SCAN can give a metal moments that are too large, or that the real one lacks, and can choose the wrong order."], "caution": "The crystal's structure or ground state is in some doubt; see the notes after the results.", "values": {"plasma_frequency_eV": 5.15, "rms_fermi_velocity_1e5_m_per_s": 4.3, "resistivity_times_mean_free_path_1e-16_ohm_m2": 8.97, "lowest_plasma_frequency_eV": 4.4, "highest_plasma_frequency_eV": 5.49, "resistivity_times_mean_free_path_along_best_axis_1e-16_ohm_m2": 7.88, "resistivity_times_mean_free_path_along_worst_axis_1e-16_ohm_m2": 12.4, "spin_polarisation_of_current_percent": -2}, "structure": {"cell": {"a": 3.9, "c": 19.466}, "sites": [["Mn", "1a", 0, 0, 0], ["Pt", "1c", 0.5, 0.5, 0], ["Pt", "2e", 0, 0.5, 0.5], ["Pt", "2h", 0.5, 0.5, 0.2001], ["Pt", "2h", 0.5, 0.5, 0.4], ["Pt", "4i", 0, 0.5, 0.1003], ["Pt", "4i", 0, 0.5, 0.3002], ["Zn", "2g", 0, 0, 0.2011], ["Zn", "2g", 0, 0, 0.4002]], "relaxed_in": "r²SCAN", "starting_structure": "a calculated one from the Alexandria database"}, "ground_state": {"method": "r²SCAN", "program": "dft", "energy_above_hull_meV_per_atom": 0, "magnetic_order": "ferromagnetic", "kind_of_order_is_decided_in_this_method": false}, "notes_on_the_results": {"notes": ["The plasma frequency is 5.49 eV in the ab plane and 4.40 along c, with a root mean square of 5.15.", "The resistivity times λ is 7.88 × 10⁻¹⁶ Ω m² in the ab plane and 12.4 along c, with a harmonic mean of 8.97.", "The mean plasma frequency is 3.61 eV for the majority spin and 3.67 eV for the minority spin, which add in squares. In these sums the two spins have 0.42 and 0.39 states per eV and atom, with root-mean-square velocities of 4.19 and 4.41 × 10⁵ m/s. With one relaxation time, the current's spin polarisation is 2%, in favour of the minority spin.", "The remaining notes are on the crystal's structure and ground state.", "The magnetic order is undecided, since the lowest states are too close to rank with confidence."]}, "run_times": {"this_property": ["r²SCAN single point with band energies, 33 runs (20 atoms, 784 k-points, spin-polarised): from 48 s (bands at 44 k-points) to 2.1 min (bands at 160 k-points) on 16 vCPUs, summing to 52 min.", "BoltzTraP2, band interpolation and Boltzmann transport, 5 runs (20 atoms): from 9 s (29 bands, 44 irreducible k-points) to 32 s (31 bands, 1,224 irreducible k-points) on 4 vCPUs (AMD EPYC), summing to 78 s.", "BoltzTraP2, band interpolation and Boltzmann transport (20 atoms, 31 bands, 3,250 irreducible k-points): 91 s on 32 vCPUs (Intel Xeon).", "Together these used 15 vCPU-hours."]}}